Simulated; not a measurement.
{"fragment": "AlI3", "formula": "AlI3", "covered_by": "CH2CHCH2*, 3 in the cell, or 2.9 a nm²", "face": "IrAl(110)", "about": "Part of a network of reactions for the thermal atomic layer deposition of IrAl on itself. The slab was cut from the crystal at rev-vdW-DF2's lattice (a = 3.006 Å), and is 6.5 Å thick, with its lowest 50% of atoms held and Al and Ir outermost. In rev-vdW-DF2 it had the lowest surface energy, by only 1 to 3%, of 8 endings of 5 low-index faces that aren't polar, each in its smallest cell, at chemical potentials midway between those of the film's equilibria with its two neighbouring solids. In rev-vdW-DF2's tests of this slab with Cl, CO and an adatom, a finer k-mesh than the energies' moved an energy of adsorption by up to 0.04 eV (2.2%), a wider cell (where the site was the same) by 0.02 eV (1.0%), and more held layers by 0.08 eV (4.1%), where the percentages are of those energies' mean size.", "method": "Plane-wave PAW DFT in our DFT code. rev-vdW-DF2 made the structures and vibrations, from starts that learned potentials proposed, and r²SCAN+rVV10, optB88-vdW and RPBE are single points on those structures. optB88-vdW is close kin to rev-vdW-DF2, so their agreement shows little. RPBE has no dispersion, so it binds large fragments too weakly, to the slab and to each other. A star marks what is adsorbed. Energies are electronic, with no zero-point energy unless they say so. PET-MAD ran with D3 dispersion. The slab is Al32Ir32, with its lowest 32 atoms held, in a cell of 1.02 nm² by 25 Å, with a dipole correction. Its k-mesh is 2×2 shifted for structures and 3×3 for energies, which are extrapolated from a Gaussian smearing of 0.2 eV. Each energy had a search for lower electronic states. rev-vdW-DF2's also tested for a magnet, and the other methods have spin only where it found one. In a bond or a structure the slab's atoms are marked (s) and the layer's (l), and z is from the slab's highest atom under the layer alone. Atoms count as bonded within 1.22 times the sum of their covalent radii plus 0.1 Å, and hollows of different stacking aren't told apart. Wavenumbers are with the slab held still, so by the reduced mass the stretch of a bond to one of its atoms is too low, by up to about half where that atom is much the lighter. The layer is held still too, so the stretch of a heavy atom's bond to one of its light atoms can be several times too low. The layer's copies are spectators, and whatever the equation names is added to them. Every structure has that same count, which stay whole on the slab but are arranged anew, and its energy is taken against the layer alone, as its own search arranged it, which needn't be the lowest way. What is added can squeeze the spectators into the rest of a small cell, which can cost more than on a wide face at this coverage. Only a metal atom that is added, bare or in a complex, may bond to spectators, and not if one of its ligands is their like. Any other bond to one counts as another species, and so as another step. Whether such a layer would form, or last at a process's temperature, isn't tested here.", "the_layer_alone_in_rev-vdW-DF2": {"copies_by_their_bonds": {"C to 1 Ir (×3)": 3}}, "known_errors": ["Against 9 binding energies of H, O and small molecules on Ru, Rh and Ir, derived from measurements, the mean absolute error was 0.33 eV (29% of the mean size) in rev-vdW-DF2, 0.49 (43%) in r²SCAN+rVV10, 0.33 (29%) in optB88-vdW and 0.29 (25%) in RPBE. In rev-vdW-DF2, all of them were too strong. RPBE's error is mostly that of NH₃ and two alkanes, which it binds too weakly or not at all. In rev-vdW-DF2, 7 differences between them of over 0.2 eV (0.61 on average) were 25% off, and 100% had the right sign. So rev-vdW-DF2 missed our pass mark (0.2 eV and 25%, with differences under 50% off and 85% right in sign). Trends between faces are barely tested. No measured case had a halogen, a precursor or a large ligand, or was on Mo or a compound.", "In all 26 whole reactions that were checked against tabulated enthalpies (of metal halides, carbonyls and RuO₄), all four methods put the way from the gaseous precursor to the film too far uphill, by a mean 1.6 to 1.9 eV a molecule (47% to 57% of the mean size). Their spread doesn't show this error, and how it's shared among the steps is unknown.", "That check is of clean faces. Among spectators only two values were checked, water's binding among O on Ru and CO's barrier to burning among O on Rh (with 0.44 of a layer, against the measured 0.5), and the mean absolute error was 0.18 eV (20% of the mean size) in rev-vdW-DF2, 0.33 (37%) in r²SCAN+rVV10, 0.18 (21%) in optB88-vdW and 0.27 (30%) in RPBE. These are too few for a pass.", "A lower arrangement may exist. A fragment that is no step's reactant has seldom had such a start.", "Of 161 random states and tops on covered faces, a search twice as long from another seed found one lower by over 0.1 eV for 29 (18%), by 1.12 eV at most, and only a higher one for 25. It found one for 1 of the 2 that had none.", "In 14 random cases with no spin in the narrower cells, VASP's r²SCAN+rVV10 gave the saddles' heights over their two ends within 0.008 eV of this program's on average (1.0% of their mean size), and 0.04 eV at worst."], "search": "The learned potential PET-MAD relaxed 56 starts, and then 32 changes to the lowest. The starts brought the free molecule down onto the layer or into a hole in it, or took its poses from the clean face, so a lower form may lie behind a barrier. Some were set aside, as it broke up (2 starts). Another learned potential relaxed the lowest again. DFT relaxed 6 of the proposed structures.", "reaction": "AlI3(g) → AlI3*", "its_energy_eV": {"covered": {"rev-vdW-DF2": -2.57, "r²SCAN+rVV10": -2.94, "optB88-vdW": -2.56, "RPBE": -0.63, "range": "2.31 eV, 106% of their mean size (0.38 eV without RPBE)", "signs": "agree"}, "clean": {"rev-vdW-DF2": -3.26, "r²SCAN+rVV10": -3.6, "optB88-vdW": -3.19, "RPBE": -1.97}}, "rise_from_the_clean_face_eV": {"rev-vdW-DF2": 0.69, "r²SCAN+rVV10": 0.66, "optB88-vdW": 0.63, "RPBE": 1.34, "range": "0.71 eV, 86% of their mean size (0.06 eV without RPBE)", "signs": "agree"}, "entrance": "PET-MAD pressed the molecule through the layer onto the slab and lifted it off in several ways, and DFT relaxed only the highest point of the lowest one or two, with the height of its centre held and springs that keep its bonds from stretching far, which can raise it. A point whose layer then moved by over 0.8 Å is passed over, so the easiest way in may be lower. It lay 4.4 Å from the slab, and at -0.69 eV against the free molecule in rev-vdW-DF2. So no clear barrier over the gas was seen, but the potential may hide one further in. The layer moved by up to 0.6 Å in that relaxation, so a point further in may lie higher.", "in_rev-vdW-DF2": {"bonded": "Al to 1 Ir; I to 1 Ir", "bonded_on_the_clean_face": "Al to 1 Al and 1 Ir; I to 1 Ir; I to 1 Al and 1 Ir", "bonds_to_the_slab_Å": {"Al1–Ir(s)": [2.46], "I3–Ir(s)": [2.75]}, "own_bonds_Å": {"Al1–I2": 2.61, "Al1–I3": 2.71, "Al1–I4": 2.6}, "bader_charge_e": 0.18, "bader_charges_e": {"Al1": 1.94, "I2": -0.68, "I3": -0.4, "I4": -0.68}, "work_function_eV": {"the_layer_alone": 3.97, "with_it": 5.11}, "wavenumbers_cm-1": "30 38 56 59 65 82 88 106 117 236 282 348", "to_the_nearest_spectators_Å": ["Al1–H(l) 2.61", "I4–H(l) 2.63", "I2–H(l) 2.63"], "structure_Å": "Al1 0.00 0.00 2.35; I2 1.86 -0.75 4.02; I3 -1.54 -2.21 2.63; I4 -1.38 1.47 4.00; Ir(s) 0.24 0.28 -0.08; Ir(s) -1.47 -2.16 -0.12; H(l) 1.76 1.90 2.61; H(l) -3.00 2.90 2.50; H(l) 3.69 -1.87 2.50"}, "doubts": ["Some of these results are doubtful; see the notes after them."], "notes_on_the_results": {"doubts": ["On PET-MAD 61 of 112 starts of AlI3* on the clean face broke up, so it may split as it lands. Its state is only the lowest that stayed whole."]}, "run_times": ["a search for a fragment's layers with the learned potential PET-MAD (144 atoms): 3,051 s on 16 vCPUs (AMD EPYC).", "anneals by molecular dynamics, and relaxations with a learned potential, and not DFT (88 atoms): 95 s on one shared H100.", "relaxations with a learned potential, and not DFT, 2 runs (88 to 92 atoms): 1 to 2 s each on one shared H100.", "rev-vdW-DF2 relaxation of a slab in our DFT code, 10 runs (88 to 92 atoms): 75 to 243 s each on 16 vCPUs (AMD EPYC, Intel Xeon).", "rev-vdW-DF2 single point on a slab in our DFT code, with a search for lower electronic states, 4 runs (88 to 92 atoms): 20 to 330 s each on 16 vCPUs (AMD EPYC, Intel Xeon).", "a search for a fragment's poses with the learned potential PET-MAD (68 atoms): 512 s on 16 vCPUs (AMD EPYC).", "a search for a fragment's poses among spectators with the learned potential PET-MAD (92 atoms): 724 s on 16 vCPUs (AMD EPYC).", "r²SCAN+rVV10 single point on a slab in our DFT code, with a search for lower electronic states, 3 runs (88 to 92 atoms): 113 to 162 s each on 16 vCPUs (AMD EPYC).", "optB88-vdW single point on a slab in our DFT code, with a search for lower electronic states, 3 runs (88 to 92 atoms): 35 to 61 s each on 16 vCPUs (AMD EPYC).", "RPBE single point on a slab in our DFT code, with a search for lower electronic states, 3 runs (88 to 92 atoms): 39 to 48 s each on 16 vCPUs (AMD EPYC, Intel Xeon).", "rev-vdW-DF2 force constants of an adsorbate by finite differences in our DFT code (92 atoms): 231 s on 16 vCPUs (AMD EPYC).", "rev-vdW-DF2 relaxation with a molecule's height held in our DFT code, with the learned potential PET-MAD choosing the steps, 2 runs (92 atoms): 105 to 107 s each on 16 vCPUs (AMD EPYC)."]}